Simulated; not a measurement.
{"formula": "BaAg2SiSe2S2", "space_group": "C2", "property": "relaxed structure and formation energy", "method": {"name": "r²SCAN+rVV10", "program": "dft"}, "notes": ["A learned potential took the relaxation's first steps, and DFT finished it. No distortion of lower symmetry was looked for, except any that an order of spins or orbitals brings, so the crystal may be unstable against one.", "The hull is built from a list of measured and predicted phases of these elements, in the same method. Most of those were relaxed by a learned potential and then loosely by DFT, which in a few left the potential's cell as it was.", "In our tests the cohesive energies of 22 transition metals missed by 0.4 eV per atom on average, and a compound carries its elements' errors in proportion.", "The formation energy is relative to fcc Ag, bcc Ba, diamond Si, trigonal Se and orthorhombic S₈.", "Our list of phases has no other structure of this formula, so none was compared.", "r²SCAN+rVV10 puts Cu's and Ag's filled d levels too high, so such a compound's gap is typically 0.6 to 1.1 eV too narrow, and can close."], "values": {"formation_energy_eV_per_atom": -0.992, "energy_above_hull_meV_per_atom": 12, "cohesive_energy_eV_per_atom": 4.11, "band_gap_eV": 1.0, "gap_is_direct": false, "least_direct_gap_eV": 1.3, "density_g_per_cm3": 5.18, "volume_Å3_per_atom": 24.18, "magnetic_order": "none", "dimensions_of_bonding": 3, "is_polar": true, "nearest_neighbours_Å": {"Si–S": 2.13, "Si–Se": 2.28, "Ag–S": 2.5, "Ba–S": 3.31}, "neighbours": {"Ag": "2 S at 2.50 and 2.73 Å, 2 Se at 2.60 and 2.89 Å and 1 Ag at 3.18 Å [AgS₂Se₂, with angles of 90 to 163°]", "Ba": "4 S (2 at 3.31 and 2 at 3.36 Å) and 4 Se at 3.32 Å [BaS₄Se₄ triangular dodecahedron]", "Si": "2 S at 2.13 Å and 2 Se at 2.28 Å [SiS₂Se₂ tetrahedron]", "Se": "1 Si at 2.28 Å, 2 Ag at 2.60 and 2.89 Å and 2 Ba at 3.32 Å", "S": "1 Si at 2.13 Å, 2 Ag at 2.50 and 2.73 Å and 2 Ba at 3.31 and 3.36 Å"}, "shortest_distances_of_other_pairs_Å": {"Ag–Si": 3.73, "Ag–Ba": 3.81}, "lowest_mixture_of_other_formulas": [{"formula": "Ag8SiSe6", "space_group": "Pmn2_1", "share_of_atoms": 0.469, "formation_energy_eV_per_atom": -0.23, "structure_is_from": "Alexandria"}, {"formula": "Ba2SiSe2S2", "space_group": "P2_1/m", "share_of_atoms": 0.219, "formation_energy_eV_per_atom": -1.835, "structure_is_from": "OQMD"}, {"formula": "BaSi2S5", "space_group": "Fd-3m", "share_of_atoms": 0.167, "formation_energy_eV_per_atom": -1.289, "structure_is_by_analogy": true}, {"formula": "Ba2SiS4", "space_group": "P2_1/m", "share_of_atoms": 0.146, "formation_energy_eV_per_atom": -1.919, "structure_is_by_analogy": true}], "energy_above_that_mixture_meV_per_atom": 12}, "structure": {"cell": {"a": 10.534, "b": 6.846, "c": 7.009, "beta": 130.06}, "sites": [["Ag", "4c", 0.197, 0, 0.6848], ["Ba", "2a", 0, 0.0231, 0], ["Si", "2b", 0, 0.4932, 0.5], ["Se", "4c", 0.1475, 0.6894, 0.8432], ["S", "4c", 0.1583, 0.3188, 0.48]], "relaxed_in": "r²SCAN+rVV10", "before_relaxation": {"source": "a calculated one from the Open Quantum Materials Database", "space_group": "C2", "cell": {"a": 10.894, "b": 6.852, "c": 7.231, "beta": 130.55}, "sites": [["Ag", "4c", 0.189, 0, 0.6817], ["Ba", "2a", 0, 0.0034, 0], ["Si", "2b", 0, 0.4834, 0.5], ["Se", "4c", 0.1541, 0.682, 0.8393], ["S", "4c", 0.1535, 0.3114, 0.4748]]}}, "notes_on_the_results": {"notes": ["Through its 2 Se and 2 S, Ag shares edges with 4 Ba, and corners with 4 Ag (Ag–S/Se–Ag 135 to 137°) and 4 Si. Through its 4 Se and 4 S, Ba shares edges with 8 Ag and 2 Si, and corners with 8 Ba and 4 Si. Through its 2 Se and 2 S, Si shares edges with 2 Ba, and corners with 8 Ag and 4 Ba.", "No moments survive from a start with parallel spins.", "The band gap is indirect, from the zone-boundary point k = (1, 0, 0) to Γ. The least direct gap lies at the zone-boundary point k = (1, 0, 0). Here k is in the reciprocal axes of the conventional cell."], "on_the_method": {"known_error": "On compounds with a large volume per atom in our tests, it missed measured formation enthalpies by 0.06 eV per atom and volumes by 1.7% on average. Its competing phases and elements may have used any of our builds. Put on one zero, their energies agreed within 0.13 meV per atom in nine of ten, but about one magnetic run in fifty ended in another state."}}, "run_times": {"relaxation_and_ground_state": ["The learned potential PET-MAD, first guess at the structure, which DFT may not use (8 atoms): 12 s on 4 vCPUs (AMD EPYC).", "r²SCAN+rVV10 single point, 2 runs (8 atoms): 15 s (60 k-points, spin-polarised) and 21 s (192 k-points) on 4 vCPUs (AMD EPYC).", "r²SCAN+rVV10 relaxation (8 atoms, 60 k-points, 7 steps): 13 s on 16 vCPUs (AMD EPYC).", "r²SCAN+rVV10 single point with band energies (8 atoms, 60 k-points, bands at 116 k-points): 12 s on 16 vCPUs (AMD EPYC).", "r²SCAN+rVV10 single point with band energies (8 atoms, 60 k-points, bands at 22 k-points): 13 s on 4 vCPUs (AMD EPYC).", "Together these used 11 vCPU-minutes."]}}